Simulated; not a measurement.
{"formula": "RhAgZn2", "space_group": "P4/mmm", "property": "orbital make-up of the electronic states", "method": {"name": "r²SCAN, with Löwdin's projections of the states", "program": "our DFT code", "known_error": "In our tests on 61 crystals, our DFT code and VASP agreed within 0.05 eV on a centre and 1 point on a share nine times in ten, but another choice of orbitals often changes a share by 10 to 60% of itself, and typically moves a centre by 0.1 eV, or by 0.3 for an early metal's d and 0.7 for a metal's p."}, "notes": ["Our DFT code projects the states on free atoms' orbitals, made orthogonal by Löwdin's method, and our own script averages over energy, so counts and shares are approximate.", "A shell's centre is the mean energy of the middle 80% of its filled states, over all its element's atoms, and its marks are the means around their 10% and 90% points. Its count includes its share of the bonds, so a formally empty shell has one too.", "In our tests against measurement (in arXiv:1505.05245 and arXiv:2007.11150), r²SCAN put the d states of Zn and Cd 1.6 to 3.2 eV too high.", "Energies are from the Fermi level, and states are counted down to −12 eV, or −17 for Zn 3d. A shell may have gaps between its marks, so its centre is a mean and needn't be a level. Weight in a distant band can pull a mark far out, and the centre too.", "Densities of states are of both spins, and are converged to about 5%, except beside narrow peaks and in dips. Those at the Fermi level are averaged over about 0.1 eV, so beside a steep edge they take in its tail."], "caution": "Some of these results are doubtful; see the notes after them.", "values": {"filled_shells": {"Rh 4d": {"electrons_per_atom": 8.8, "centre_eV": -2.35, "lower_mark_eV": -5.1, "upper_mark_eV": -1.0}, "Ag 4d": {"electrons_per_atom": 9.9, "centre_eV": -5.42, "lower_mark_eV": -7.0, "upper_mark_eV": -4.3}, "Zn 3d": {"electrons_per_atom": 10.0, "centre_eV": -7.44, "lower_mark_eV": -7.8, "upper_mark_eV": -6.5}}, "states_at_the_fermi_level_per_eV_per_atom": 0.25, "mean_states_per_eV_per_atom_in_ranges_from_the_fermi_level": {"−1.5 to 0 eV": 0.58, "−0.3 to 0 eV": 0.28, "0 to 0.3 eV": 0.25, "0 to 1.5 eV": 0.31}, "shares_at_the_fermi_level_percent": {"Rh 4d": 33, "Ag 4d": 4, "Zn 3d": 2, "the rest": 61}, "states_at_the_fermi_level_per_eV_per_atom_of_its_element": {"Rh 4d": 0.34, "Ag 4d": 0.039, "Zn 3d": 0.01}}, "structure": {"cell": {"a": 3.014, "c": 6.335}, "sites": [["Rh", "1a", 0, 0, 0], ["Ag", "1b", 0, 0, 0.5], ["Zn", "2h", 0.5, 0.5, 0.227]], "relaxed_in": "r²SCAN", "starting_structure": "a calculated one from the Alexandria database"}, "ground_state": {"method": "r²SCAN", "program": "our DFT code", "energy_above_hull_meV_per_atom": 36, "magnetic_order": "none"}, "notes_on_the_results": {"notes": ["Within 1.5 eV of the Fermi level the density of states, per eV and atom and averaged over about 0.1 eV, is highest (1.42) at the lower end of that range. Within 1.5 eV of the Fermi level it is lowest (0.24) at +0.20 eV.", "The rest of the states lies in shells that aren't named, such as most elements' outer s, or in no orbital, as between the atoms. At the Fermi level it is so large that the named shells are a poor description. Most metals' empty p shells aren't projected on, so their neighbours' counts and shares take in part of that weight."]}, "run_times": {"this_property": ["Our DFT code, r²SCAN single point with density of states (4 atoms, 864 k-points, 5,324-point k-mesh for the density of states): 15 s on 4 vCPUs (AMD EPYC)."]}}